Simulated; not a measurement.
{"formula": "La5Ti4O15", "space_group": "P2_1/c", "property": "a calculation that gave no result", "of": {"calculation": "a core-hole calculation", "settings": {"element": "La", "functional": "r2scan+u"}}, "method": {"name": "a core-hole calculation in r²SCAN+U, for the crystal as relaxed in r²SCAN+U (U = 1.4 eV on Ti)", "program": "dft"}, "notes": ["The remaining notes are on the crystal's structure and ground state.", "A real form can lie above another if it is made at high pressure or temperature. DFT can also misrank two forms, as r²SCAN puts rutile above anatase, and hcp Co above bcc.", "r²SCAN+U can choose the wrong magnetic order, or give one to a crystal that really has none.", "A U can give moments to a compound with one d electron that really has none, as it does the metal SrVO₃, and VO₂, whose ions really pair."], "structure": {"cell": {"a": 9.61, "b": 5.522, "c": 22.304, "beta": 90.04}, "sites": [["La", "4e", 0.071, 0.2466, 0.2897], ["La", "4e", 0.0865, 0.2469, 0.6089], ["La", "4e", 0.2501, 0.7402, 0.4975], ["La", "4e", 0.4045, 0.2453, 0.7172], ["La", "4e", 0.4182, 0.2458, 0.3918], ["Ti", "4e", 0.0825, 0.249, 0.4485], ["Ti", "4e", 0.2504, 0.7457, 0.342], ["Ti", "4e", 0.2532, 0.7461, 0.6581], ["Ti", "4e", 0.4177, 0.2484, 0.051], ["O", "2a", 0, 0, 0], ["O", "2b", 0.5, 0, 0], ["O", "2c", 0, 0, 0.5], ["O", "2d", 0.5, 0, 0.5], ["O", "4e", 0.0774, 0.7073, 0.8025], ["O", "4e", 0.0855, 0.7188, 0.1024], ["O", "4e", 0.1429, 0.5432, 0.4032], ["O", "4e", 0.1571, 0.0066, 0.197], ["O", "4e", 0.1785, 0.0094, 0.6994], ["O", "4e", 0.1828, 0.032, 0.3958], ["O", "4e", 0.2508, 0.2492, 0.4994], ["O", "4e", 0.3005, 0.0503, 0.8063], ["O", "4e", 0.3171, 0.5173, 0.5933], ["O", "4e", 0.3522, 0.0102, 0.6069], ["O", "4e", 0.369, 0.5329, 0.805], ["O", "4e", 0.4036, 0.7052, 0.4035], ["O", "4e", 0.4259, 0.6922, 0.696]], "relaxed_in": "r²SCAN+U (U = 1.4 eV on Ti)", "starting_structure": "a measured one from the Crystallography Open Database"}, "ground_state": {"method": "r²SCAN+U", "program": "dft", "energy_above_hull_meV_per_atom": 43, "magnetic_order": "ferromagnetic", "kind_of_order_is_decided_in_this_method": false}, "notes_on_the_results": {"notes": ["The electrons did not reach self-consistency.", "The remaining notes are on the crystal's structure and ground state.", "The crystal's relaxation began in space group P-3c1 with 48 atoms in the primitive cell, and didn't keep that symmetry.", "Another structure of this formula, one built by analogy with a form of BaLa₄Ti₄O₁₅, in space group P2_1/c too but with its atoms arranged differently, lies 37 meV per atom below the crystal."]}, "run_times": {"this_calculation": ["r²SCAN+U single point (96 atoms, 8 k-points, spin-polarised): 66 s on 16 vCPUs (AMD EPYC).", "PBEsol+U DFPT permittivity and Born charges with their ground state (96 atoms, 30 k-points, spin-polarised): 6.9 h on 32 vCPUs (Intel Xeon).", "r²SCAN+U ΔSCF core-level binding energy from a ground state and a core-hole run, with its SCF unconverged (192 atoms, 4 k-points, spin-polarised): 23 min on 32 vCPUs (AMD EPYC).", "Together these used 233 vCPU-hours."]}}